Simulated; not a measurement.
{"formula": "CsCuHfS3", "space_group": "Cmcm", "property": "orbital make-up of the electronic states", "method": {"name": "r²SCAN, with Löwdin's projections of the states", "program": "our DFT code", "known_error": "In our tests on 61 crystals, our DFT code and VASP agreed within 0.05 eV on a centre and 1 point on a share nine times in ten, but another choice of orbitals often changes a share by 10 to 60% of itself, and typically moves a centre by 0.1 eV, or by 0.3 for an early metal's d and 0.7 for a metal's p."}, "notes": ["Our DFT code projects the states on free atoms' orbitals, made orthogonal by Löwdin's method, and our own script averages over energy, so counts and shares are approximate.", "A shell's centre is the mean energy of the middle 80% of its filled states, over all its element's atoms, and its marks are the means around their 10% and 90% points. Its count includes its share of the bonds, so a formally empty shell has one too.", "Energies are from the valence-band top, and states are counted down to −12 eV, or −17 for Cs 5p, Hf 5d and S 3p. A shell may have gaps between its marks, so its centre is a mean and needn't be a level. Weight in a distant band can pull a mark far out, and the centre too.", "The shares of the highest filled and the lowest empty state are means over any states that are degenerate with them. Those within 0.3 eV can differ, since a flatter band nearby can outweigh that state.", "The rest of the states lies in shells that aren't named, such as most elements' outer s, or in no orbital, as between the atoms. Most metals' empty p shells aren't projected on, so their neighbours' counts and shares take in part of that weight.", "The empty d shell of Cs isn't projected on, so the other atoms' shares take in part of that weight.", "These states are calculated without spin–orbit coupling, which would split Cs 5p and Hf 5d.", "The remaining notes are on the crystal's structure and ground state.", "r²SCAN puts Cu's and Ag's filled d levels too high, so such a compound's gap is typically 0.6 to 1.1 eV too narrow, and can close."], "structure": {"cell": {"a": 3.758, "b": 15.514, "c": 9.802}, "sites": [["Cs", "4c", 0, 0.2577, 0.25], ["Cu", "4c", 0, 0.535, 0.25], ["Hf", "4a", 0, 0, 0], ["S", "4c", 0, 0.9466, 0.25], ["S", "8f", 0, 0.3907, 0.5496]], "relaxed_in": "r²SCAN", "starting_structure": "a calculated one, made by putting other elements into a structure from the Materials Project or the Crystallography Open Database and relaxing it with the learned potential PET-OMat"}, "values": {"filled_shells": {"Cs 5p": {"electrons_per_atom": 6.0, "centre_eV": -8.9, "lower_mark_eV": -9.5, "upper_mark_eV": -8.3}, "Cu 3d": {"electrons_per_atom": 9.7, "centre_eV": -2.36, "lower_mark_eV": -4.0, "upper_mark_eV": -0.9}, "Hf 5d": {"electrons_per_atom": 2.7, "centre_eV": null, "lower_mark_eV": null, "upper_mark_eV": -1.5}, "S 3p": {"electrons_per_atom": 4.9, "centre_eV": -3.43, "lower_mark_eV": -5.3, "upper_mark_eV": -1.0}}, "shares_within_0.3_eV_of_the_valence_band_top_percent": {"S 3p": 56, "Cu 3d": 39, "Hf 5d": 3, "the rest": 2}, "shares_within_0.3_eV_of_the_conduction_band_bottom_percent": {"Hf 5d": 73, "S 3p": 12, "Cu 3d": 2, "the rest": 13}, "shares_of_the_highest_filled_state_percent": {"S 3p": 62, "Cu 3d": 37, "the rest": 1}, "shares_of_the_lowest_empty_state_percent": {"Hf 5d": 72, "S 3p": 9, "Cu 3d": 3, "the rest": 17}}, "ground_state": {"method": "r²SCAN", "program": "our DFT code", "energy_above_hull_meV_per_atom": 0, "magnetic_order": "none"}, "notes_on_the_results": {"notes": ["Part of Hf 5d lies far down, among the s bands, which pull its lower mark down to −12.0 eV, and can pull its centre too, which comes out at −4.48 eV, so neither is given as a value.", "The highest energy at which Cs 5p holds most of the states is −8.23 eV, and the next band begins 2.10 eV above that."]}, "run_times": {"this_property": ["Our DFT code, r²SCAN single point with density of states (12 atoms, 192 k-points, 1,350-point k-mesh for the density of states): 29 s on 16 vCPUs (AMD EPYC)."]}}